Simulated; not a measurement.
{"material": "amorphous Ga₂₄Sb₁₈Se₅₈", "nominal_atomic_percent": {"Ga": 24.0, "Sb": 18.0, "Se": 58.0}, "how_its_cells_were_made": "A learned potential (a NEP) cooled 6 melts of about 100 atoms (starting temperature 1200 K) at 0.7 K/ps, under 0.3 GPa, and another, PET-MAD, annealed them. VASP, in r²SCAN+rVV10 without spin, then relaxed each glass's atoms and volume at 0 K. The melts were cooled under a load, which was chosen to bring six trial glasses near their measured densities. So fast a quench leaves more disorder than a real glass has, and the composition may really crystallise or unmix.", "cell": "Number 5 of 6. One cell's values scatter about the glass's.", "atoms_in_the_cell": {"Ga": 24, "Sb": 18, "Se": 58}, "structure": {"method": "A learned potential's quench, last relaxed in r²SCAN+rVV10 by our DFT code.", "cubic_cell_side_angstrom": 14.053, "positions_angstrom": {"Ga": [[10.99, 0.65, 0.09], [8.36, 2.71, 11.69], [5.48, 0.5, 11.02], [6.08, 10.48, 12.36], [5.47, 5.03, 12.1], [1.44, 4.87, 11.95], [13.82, 2.72, 0.91], [3.12, 10.95, 0.8], [3.3, 2.17, 13.52], [0.04, 11.84, 13.54], [5.63, 6.79, 4.87], [11.21, 10.95, 12.29], [5.32, 12.62, 5.68], [3.67, 1.41, 7.65], [13.62, 9.15, 0.77], [6.73, 9.19, 2.21], [5.94, 8.18, 10.26], [3.37, 9.93, 4.13], [1.62, 6.88, 5.56], [8.33, 6.08, 3.42], [3.08, 7.95, 12.64], [8.98, 9.28, 9.96], [10.3, 7.92, 0.51], [11.06, 11.45, 1.92]], "Sb": [[7.63, 10.22, 4.51], [12.14, 8.81, 4.62], [9.34, 5.97, 11.13], [13.89, 0.55, 8.84], [3.38, 3.75, 5.02], [0.68, 11.16, 7.16], [9.65, 2.5, 7.64], [6.44, 1.55, 4.16], [3.55, 1.34, 3.51], [13.62, 8.1, 8.87], [2.72, 5.63, 1.68], [10.78, 5.62, 5.95], [3.67, 4.82, 8.41], [10.73, 12.98, 6.74], [7.44, 0.01, 0.76], [5.38, 11.68, 8.92], [13.21, 1.94, 11.34], [11.77, 1.69, 4.15]], "Se": [[6.24, 4.88, 3.61], [3.54, 3.57, 11.57], [6.99, 9.45, 8.47], [10.2, 13.68, 2.12], [3.25, 13.9, 5.84], [6.46, 13.0, 3.6], [11.55, 2.92, 0.3], [3.92, 6.88, 6.67], [1.81, 6.97, 10.95], [9.0, 0.55, 12.73], [7.39, 4.23, 13.24], [1.0, 1.32, 13.34], [8.07, 7.29, 1.3], [8.49, 4.69, 6.81], [6.83, 12.38, 11.02], [13.31, 9.72, 12.46], [10.22, 7.4, 9.1], [2.84, 11.88, 2.92], [7.91, 7.67, 5.33], [1.86, 9.25, 8.41], [12.8, 13.61, 5.28], [12.25, 7.61, 1.95], [5.65, 10.83, 0.63], [12.4, 9.9, 7.25], [3.51, 0.13, 9.69], [4.92, 0.37, 13.37], [11.2, 6.61, 12.82], [10.4, 4.94, 3.46], [13.5, 11.37, 1.86], [9.8, 10.36, 0.14], [4.02, 3.36, 1.41], [10.23, 11.24, 10.2], [10.31, 10.6, 4.1], [1.19, 5.04, 3.97], [1.23, 8.93, 4.49], [4.14, 9.6, 11.17], [12.28, 13.18, 12.65], [0.0, 4.09, 10.26], [14.03, 6.18, 7.17], [5.98, 5.84, 9.83], [4.63, 10.37, 6.1], [10.34, 3.63, 10.61], [5.34, 3.12, 7.27], [1.86, 3.02, 7.06], [9.2, 0.71, 5.65], [11.3, 0.31, 8.95], [2.3, 12.13, 12.99], [4.66, 8.11, 3.03], [4.75, 6.66, 13.71], [7.65, 8.63, 12.0], [7.53, 2.26, 1.92], [0.16, 1.82, 3.07], [6.83, 13.19, 7.46], [12.02, 3.2, 6.52], [0.36, 12.2, 9.54], [6.92, 2.02, 9.97], [2.02, 8.7, 0.7], [0.57, 5.05, 0.2]]}}, "density": {"method": "The volume that VASP's r²SCAN+rVV10 gave after the learned potential's quench.", "known_error": "It was about 4% under the measured density in 32 chalcogenide glasses and films.", "g_per_cm3": 5.05}, "thermal_conductivity": {"method": "Calculated by the harmonic theory of Allen and Feldman, in r²SCAN+rVV10 without spin, by our plane-wave PAW DFT code. That relaxed the cell's atoms again at its volume, to 0.003 eV/Å, and found its force constants by perturbation theory, at 420 eV and Γ. They were interpolated to 4×4×4 wavevectors, with the long-ranged forces of the Born charges. A mode's diffusivity sums its couplings to the others by the heat flux, and we gave that sum's delta function a Gaussian's standard deviation of 0.4 meV, which is four spacings of the lower half of the modes. The modes have Bose–Einstein statistics, and the structure is frozen at every temperature. Anharmonicity, the long free paths of sound waves, any electrons' heat and a film's interfaces are left out.", "known_error": "It usually reads low, and it failed its check on changes. For about 35 chalcogenide glasses and films at room temperature, it gave a median of about 0.75 of the measured value, and 0.6 to 1.15 for eight in ten. Most bulk selenides read about 0.7, as did Ge₂Sb₂Te₅, the best-measured film, while one laboratory's films and two Te-rich glasses mostly read high. It followed the changes among bulk Ge–Ga–Se glasses, but among like tellurides it did worse than assuming none. Other temperatures are unchecked, and many such glasses soften or crystallise below 600 K.", "at_300_k_w_per_m_k": 0.194, "along_x_y_and_z_at_300_k_w_per_m_k": [0.187, 0.217, 0.177], "by_temperature_w_per_m_k": {"100 K": 0.17, "150 K": 0.183, "200 K": 0.189, "250 K": 0.192, "300 K": 0.194, "400 K": 0.196, "500 K": 0.197, "600 K": 0.197}}, "dielectric_response": {"method": "Perturbation theory in r²SCAN+rVV10 by our DFT code, on one shifted k-point, with the ions' part from the harmonic modes at Γ. One soft mode can dominate that part in a cell.", "known_error": "These weren't checked against measurements, and defect levels in a quenched cell's gap can inflate them. In 99 chalcogenide cells the electronic constant was a median 6% above that of a method in VASP, and the static one 9%. In this cell, the program warned that the k-points may be too few for this response.", "electronic_dielectric_constant": 9.12, "static_dielectric_constant": 20.5, "mean_born_charges_e": {"Ga": 2.55, "Sb": 2.83, "Se": -1.93}}, "run_times": ["r²SCAN+rVV10 relaxation, perturbation theory with a field and Allen–Feldman sums in our DFT code (100 atoms): 3,557 s on 16 vCPUs (AMD EPYC)."]}